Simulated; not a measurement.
{"formula": "Sr3P2O2S6", "space_group": "P-3m1", "property": "infrared spectrum", "method": {"name": "r²SCAN, from the harmonic vibrations at Γ and the Born charges", "program": "dft", "known_error": "In our tests of r²SCAN on 200 measured infrared and Raman lines of 41 crystals, half of the frequencies were within 1.6% and nine in ten within 7%, soft ones worst, but no intensity was compared with a measurement."}, "notes": ["By symmetry, the optical modes are 5A1g + 6Eg, seen in Raman spectra alone; 5A2u + 6Eu, seen in infrared spectra alone; and A1u + A2g, seen in neither.", "Only a few kinds of bond are examined in naming a mode's motion, so it may also stretch others.", "The lines are at their harmonic, transverse frequencies, and a negative one is imaginary. Stability away from Γ wasn't calculated. Intensities are areas, averaged over directions and for a mole of the formula as it's written. A relative one has the largest as 100, and is null where symmetry forbids the line. Brackets give the direction of the field that is absorbed. Only the main shares of the kinetic energy are given.", "The remaining notes are on the crystal's structure and ground state.", "The gap in r²SCAN is typically 20 to 30% too narrow, by our tests."], "caution": "Some of these results are doubtful; see the notes after them.", "values": {"infrared_active_lines": 11, "strongest_line_cm-1": null, "as_calculated_for_the_unstable_structure": {"strongest_line_cm-1": 570, "its_intensity_km_per_mol": 2377, "total_intensity_km_per_mol": 5813, "highest_polar_longitudinal_frequency_cm-1": 1146, "lines": [{"frequency_cm-1": -81, "symmetry": "A2g", "relative_intensity": null, "raman_active": false, "kinetic_energy": "S 100%", "motion": "turns POS₃ groups"}, {"frequency_cm-1": -41, "symmetry": "A1u", "relative_intensity": null, "raman_active": false, "kinetic_energy": "S 100%", "motion": "turns POS₃ groups"}, {"frequency_cm-1": 11, "symmetry": "Eu (⊥ c)", "relative_intensity": 17, "raman_active": false, "kinetic_energy": "Sr 39%, S 31%, O 23%"}, {"frequency_cm-1": 56, "symmetry": "Eg", "relative_intensity": null, "raman_active": true, "kinetic_energy": "Sr 94%"}, {"frequency_cm-1": 56, "symmetry": "Eu (⊥ c)", "relative_intensity": 8, "raman_active": false, "kinetic_energy": "Sr 84%"}, {"frequency_cm-1": 78, "symmetry": "Eg", "relative_intensity": null, "raman_active": true, "kinetic_energy": "S 43%, O 33%, P 23%", "motion": "shifts POS₃ groups"}, {"frequency_cm-1": 103, "symmetry": "Eg", "relative_intensity": null, "raman_active": true, "kinetic_energy": "S 83%", "motion": "turns POS₃ groups"}, {"frequency_cm-1": 107, "symmetry": "A1g", "relative_intensity": null, "raman_active": true, "kinetic_energy": "Sr 77%"}, {"frequency_cm-1": 136, "symmetry": "A2u (∥ c)", "relative_intensity": 1, "raman_active": false, "kinetic_energy": "Sr 93%"}, {"frequency_cm-1": 157, "symmetry": "Eu (⊥ c)", "relative_intensity": 10, "raman_active": false, "kinetic_energy": "S 59%, Sr 25%, O 15%", "motion": "turns POS₃ groups"}, {"frequency_cm-1": 186, "symmetry": "A2u (∥ c)", "relative_intensity": 22, "raman_active": false, "kinetic_energy": "Sr 52%, S 35%"}, {"frequency_cm-1": 187, "symmetry": "A1g", "relative_intensity": null, "raman_active": true, "kinetic_energy": "S 62%, Sr 20%", "motion": "shifts POS₃ groups"}, {"frequency_cm-1": 231, "symmetry": "Eg", "relative_intensity": null, "raman_active": true, "kinetic_energy": "S 89%", "motion": "bends POS₃ groups"}, {"frequency_cm-1": 233, "symmetry": "Eu (⊥ c)", "relative_intensity": 1, "raman_active": false, "kinetic_energy": "S 82%", "motion": "bends POS₃ groups"}, {"frequency_cm-1": 328, "symmetry": "Eu (⊥ c)", "relative_intensity": 4, "raman_active": false, "kinetic_energy": "S 48%, O 44%", "motion": "bends POS₃ groups"}, {"frequency_cm-1": 335, "symmetry": "Eg", "relative_intensity": null, "raman_active": true, "kinetic_energy": "S 47%, O 46%", "motion": "bends POS₃ groups"}, {"frequency_cm-1": 346, "symmetry": "A2u (∥ c)", "relative_intensity": 0, "raman_active": false, "kinetic_energy": "S 63%, P 21%", "motion": "bends POS₃ groups"}, {"frequency_cm-1": 351, "symmetry": "A1g", "relative_intensity": null, "raman_active": true, "kinetic_energy": "S 67%, P 21%", "motion": "bends POS₃ groups"}, {"frequency_cm-1": 500, "symmetry": "A2u (∥ c)", "relative_intensity": 0, "raman_active": false, "kinetic_energy": "S 62%, P 24%", "motion": "stretches P–S symmetrically"}, {"frequency_cm-1": 508, "symmetry": "A1g", "relative_intensity": null, "raman_active": true, "kinetic_energy": "S 61%, P 23%", "motion": "stretches P–S symmetrically"}, {"frequency_cm-1": 552, "symmetry": "Eg", "relative_intensity": null, "raman_active": true, "kinetic_energy": "P 66%, S 32%", "motion": "stretches P–S antisymmetrically"}, {"frequency_cm-1": 570, "symmetry": "Eu (⊥ c)", "relative_intensity": 100, "raman_active": false, "kinetic_energy": "P 67%, S 31%", "motion": "stretches P–S antisymmetrically"}, {"frequency_cm-1": 1094, "symmetry": "A1g", "relative_intensity": null, "raman_active": true, "kinetic_energy": "O 65%, P 35%", "motion": "stretches P–O"}, {"frequency_cm-1": 1105, "symmetry": "A2u (∥ c)", "relative_intensity": 81, "raman_active": false, "kinetic_energy": "O 65%, P 35%", "motion": "stretches P–O"}]}}, "structure": {"cell": {"a": 6.761, "c": 7.428}, "sites": [["Sr", "1a", 0, 0, 0], ["Sr", "2d", "1/3", "2/3", 0.3471], ["P", "2d", "1/3", "2/3", 0.8215], ["O", "2d", "1/3", "2/3", 0.0251], ["S", "6i", 0.1741, 0.8259, 0.7077]], "relaxed_in": "r²SCAN", "starting_structure": "a calculated one, made by putting other elements into a structure from the Materials Project or the Crystallography Open Database and relaxing it with the learned potential PET-OMat"}, "ground_state": {"method": "r²SCAN", "program": "dft", "energy_above_hull_meV_per_atom": 53, "magnetic_order": "none"}, "notes_on_the_results": {"notes": ["The second strongest line, at 1105 cm⁻¹, is 81% as strong as the strongest, so a small error could make them change places. No line or strength counts as a value, since the structure is unstable.", "The Born charges, as means over directions and each element's atoms, are 2.66 for Sr, 2.91 for P, −1.97 for O and −1.64 for S. A line's dipole needn't follow from the mean Born charges, since their principal values run from −3.49 to −1.21 for O and from −2.43 to −1.20 for S.", "An imaginary frequency means that in r²SCAN the crystal would distort along that vibration. Moving the atoms along the vibration at 81i cm⁻¹ would lower the space group to P-3.", "The polar mode at 11 cm⁻¹ is so soft that a small error in the forces would move it far."]}, "run_times": {"this_property": ["r²SCAN DFPT Γ-point phonons, permittivity and Born charges with their ground state (13 atoms, 4×4×4 k-mesh, further k-points of its own for the field's response): 2.6 min on 4 vCPUs (Intel Xeon 6975P-C)."]}}